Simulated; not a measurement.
{"formula": "TaPd9Zn2", "space_group": "P4/mmm", "property": "Bader charges", "method": {"name": "r²SCAN, with Bader's analysis of the density", "program": "our DFT code", "known_error": "In our tests on over 100 crystals, our DFT code's and VASP's mean charges of an element differed by 0.01 e in the median, and by about 0.3 e at most, in perchlorates, where our DFT code's match a calculation with all the electrons."}, "notes": ["Sites are numbered by element in the order of the structure's list, and are given only where an element's atoms differ by 0.05 e or more.", "A Bader charge is not an oxidation state: in a salt it's usually smaller, and in an alloy it also counts how the atoms share the space.", "Our own script averages the atoms' charges, and gives any maximum of the density on a bond between two like atoms of a non-metal or metalloid to those atoms.", "Electrons between the atoms, as in an electride, count as an atom's unless the density has a maximum there.", "The values leave out spin–orbit coupling."], "structure": {"cell": {"a": 3.908, "c": 11.622}, "sites": [["Ta", "1a", 0, 0, 0], ["Pd", "1c", 0.5, 0.5, 0], ["Pd", "2e", 0, 0.5, 0.5], ["Pd", "2h", 0.5, 0.5, 0.3313], ["Pd", "4i", 0, 0.5, 0.1648], ["Zn", "2g", 0, 0, 0.3406]], "relaxed_in": "r²SCAN", "starting_structure": "a calculated one from the Alexandria database"}, "values": {"mean_charges_e": {"Ta": 1.67, "Pd": -0.31, "Zn": 0.54}, "charges_of_unlike_sites_e": {"Pd1": -0.46, "Pd2": -0.21, "Pd3": -0.22, "Pd4": -0.36}, "mean_basin_volumes_Å3": {"Ta": 12.5, "Pd": 15.8, "Zn": 11.5}}, "ground_state": {"method": "r²SCAN", "program": "our DFT code", "energy_above_hull_meV_per_atom": 36, "magnetic_order": "none"}, "run_times": {"this_property": ["Our DFT code, r²SCAN single point with Bader charges (12 atoms, 486 k-points): 23 s on 4 vCPUs (AMD EPYC)."]}}